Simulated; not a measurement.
{"formula": "La6SnS4", "space_group": "Cmcm", "property": "plasma frequency and Fermi velocity", "method": {"name": "r²SCAN+rVV10", "program": "The DFT code and BoltzTraP2 26.3.1", "known_error": "In our tests on 28 metals, its plasma frequencies missed the measured ones by 13% in the median and were mostly too high, most of all in the magnets Fe and FeSn, at 1.7 and 2.6 times the measured."}, "notes": ["BoltzTraP2 interpolated the bands from 172 irreducible k-points. The sums over the Fermi surface are at 300 K, without spin–orbit coupling. The plasma frequency is Drude's, unscreened. All electrons are taken to have one mean free path λ, which isn't calculated. Correlations that make electrons heavier are left out.", "These are the figures of the magnetic order that is given, and can change much with that order.", "The remaining notes are on the crystal's structure and ground state.", "r²SCAN+rVV10 can give a metal moments that are too large, or that the real one lacks, and can choose the wrong order."], "caution": "The crystal's structure or ground state is in some doubt; see the notes after the results.", "values": {"plasma_frequency_eV": 2.4, "rms_fermi_velocity_1e5_m_per_s": 3.22, "resistivity_times_mean_free_path_1e-16_ohm_m2": 30.3, "lowest_plasma_frequency_eV": 1.78, "highest_plasma_frequency_eV": 2.91, "resistivity_times_mean_free_path_along_best_axis_1e-16_ohm_m2": 23.4, "resistivity_times_mean_free_path_along_worst_axis_1e-16_ohm_m2": 45.1, "spin_polarisation_of_current_percent": -21}, "structure": {"cell": {"a": 4.286, "b": 13.64, "c": 21.199}, "sites": [["La", "4a", 0, 0, 0], ["La", "4c", 0, 0.1658, 0.25], ["La", "8f", 0, 0.2691, 0.5836], ["La", "8f", 0, 0.4598, 0.1587], ["Sn", "4c", 0, 0.8408, 0.25], ["S", "8f", 0, 0.0965, 0.1225], ["S", "8f", 0, 0.363, 0.0391]], "relaxed_in": "r²SCAN+rVV10", "starting_structure": "a calculated one from the Alexandria database"}, "ground_state": {"method": "r²SCAN+rVV10", "program": "dft", "energy_above_hull_meV_per_atom": 33, "magnetic_order": "ferromagnetic", "kind_of_order_is_decided_in_this_method": false}, "notes_on_the_results": {"notes": ["The plasma frequency is 2.91 eV along a, 2.38 along b and 1.78 along c, with a root mean square of 2.40.", "The resistivity times λ is 23.4 × 10⁻¹⁶ Ω m² along a, 29.3 along b and 45.1 along c, with a harmonic mean of 30.3.", "The mean plasma frequency is 1.51 eV for the majority spin and 1.87 eV for the minority spin, which add in squares. In these sums the two spins have 0.31 and 0.29 states per eV and atom, with root-mean-square velocities of 2.79 and 3.63 × 10⁵ m/s. With one relaxation time, the current's spin polarisation is 21%, in favour of the minority spin.", "The remaining notes are on the crystal's structure and ground state.", "The magnetic order is undecided, since a rougher run with opposed spins, which are slight within the atomic spheres, ended near or below parallel spins and wasn't followed up."]}, "run_times": {"this_property": ["r²SCAN+rVV10 single point with band energies, 5 runs (22 atoms, 160 k-points, spin-polarised): from 2.0 min (bands at 90 k-points) to 5.7 min (bands at 320 k-points) on 16 vCPUs, summing to 20 min.", "BoltzTraP2, band interpolation and Boltzmann transport, 3 runs (22 atoms): from 4 s (21 bands, 48 irreducible k-points) to 4 s (22 bands, 172 irreducible k-points) on 4 vCPUs (Intel Xeon), summing to 12 s.", "Together these used 5.2 vCPU-hours."]}}